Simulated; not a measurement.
{"formula": "PbSbS2Cl", "space_group": "P2_1/m", "property": "relaxed structure and formation energy", "method": {"name": "r²SCAN+rVV10", "program": "dft", "known_error": "On layered crystals in our tests, it missed measured formation enthalpies by 0.08 eV per atom and volumes by 1.9% on average. Its competing phases and elements may have used any of our builds. Put on one zero, their energies agreed within 0.13 meV per atom in nine of ten, but about one magnetic run in fifty ended in another state."}, "notes": ["A learned potential took the relaxation's first steps, and DFT finished it. No distortion of lower symmetry was looked for, except any that an order of spins or orbitals brings, so the crystal may be unstable against one.", "The values with spin–orbit coupling rest on a further run, with no atom moved. All the others leave it out. In our tests on four compounds of Pb, formation energies lay 0.12 eV per atom below measured enthalpies on average without the coupling, and 0.03 below with it.", "The hull is built from a list of measured and predicted phases of these elements, in the same method. Most of those were relaxed by a learned potential and then loosely by DFT, which in a few left the potential's cell as it was.", "Without spin–orbit coupling, which lowers free atoms of Tl, Pb, Bi and Po, the cohesive energy is too high.", "A label such as S1 counts that element's sites, in the structure's order.", "Our list of phases has no other structure of this formula, so none was compared."], "caution": "Some of these results are doubtful; see the notes after them.", "values": {"formation_energy_eV_per_atom": -0.673, "energy_above_hull_meV_per_atom": 67, "cohesive_energy_eV_per_atom": 3.35, "band_gap_eV": 1.58, "gap_is_direct": false, "least_direct_gap_eV": 1.77, "density_g_per_cm3": 5.27, "volume_Å3_per_atom": 26.98, "magnetic_order": "none", "formation_energy_with_spin_orbit_eV_per_atom": -0.616, "band_gap_with_spin_orbit_eV": 1.51, "least_direct_gap_with_spin_orbit_eV": 1.68, "dimensions_of_bonding": 2, "is_polar": false, "nearest_neighbours_Å": {"Sb–S": 2.4, "Pb–Cl": 2.82}, "neighbours": {"Pb": "2 Cl at 2.82 and 3.15 Å and 4 S (2 at 2.85, 1 at 2.97 and 1 at 3.27 Å) [2 more Cl at 3.68 Å]", "Sb": "4 S (1 at 2.40, 1 at 2.47 and 2 at 2.80 Å, the nearest two 98° apart) [SbS₄, all to one side, with angles of 80, 85, 98 and 157°]", "S1": "3 Sb (1 at 2.47 and 2 at 2.80 Å) and 1 Pb at 2.97 Å", "S2": "1 Sb at 2.40 Å and 3 Pb (2 at 2.85 and 1 at 3.27 Å)", "Cl": "2 Pb at 2.82 and 3.15 Å (146° apart)"}, "lowest_mixture_of_other_formulas": [{"formula": "Pb5Sb8S17", "space_group": "C2/c", "share_of_atoms": 0.375, "formation_energy_eV_per_atom": -0.448, "structure_is_from": "the Materials Project"}, {"formula": "Pb3Sb8S15", "space_group": "C2/c", "share_of_atoms": 0.325, "formation_energy_eV_per_atom": -0.41, "structure_is_from": "the Materials Project"}, {"formula": "PbCl2", "space_group": "Pnma", "share_of_atoms": 0.3, "formation_energy_eV_per_atom": -1.464, "structure_is_from": "the Materials Project"}], "energy_above_that_mixture_meV_per_atom": 67}, "structure": {"cell": {"a": 5.704, "b": 5.485, "c": 9.175, "beta": 109.95}, "sites": [["Pb", "2e", 0.1757, 0.25, 0.4108], ["Sb", "2e", 0.203, 0.25, 0.9334], ["S", "2e", 0.8994, 0.25, 0.072], ["S", "2e", 0.9088, 0.25, 0.6745], ["Cl", "2e", 0.5905, 0.25, 0.3097]], "relaxed_in": "r²SCAN+rVV10", "before_relaxation": {"source": "a calculated one from the Alexandria database", "space_group": "P2_1/m", "cell": {"a": 6.819, "b": 5.378, "c": 8.714, "beta": 108.34}, "sites": [["Pb", "2e", 0.2184, 0.25, 0.4321], ["Sb", "2e", 0.1782, 0.25, 0.9292], ["S", "2e", 0.925, 0.25, 0.0849], ["S", "2e", 0.9409, 0.25, 0.6542], ["Cl", "2e", 0.5493, 0.25, 0.3035]]}}, "notes_on_the_results": {"notes": ["The crystal's relaxation moved far from the starting structure.", "Through its 4 S and 2 Cl, Pb shares edges with 2 Pb and 2 Sb, and corners with 4 Pb (Pb–S/Cl–Pb 146 to 149°) and 2 Sb. Through its 4 S, Sb shares edges with 2 Pb and 2 Sb, and corners with 2 Pb and 2 Sb (Sb–S–Sb 157°).", "The strongest bonds, judged by their lengths, form layers, and the shortest contact between those is S–Cl at 3.22 Å.", "The formation energy is relative to fcc Pb, rhombohedral Sb, orthorhombic S₈ and Cl₂ molecules.", "No moments survive from a start with parallel spins.", "The band gap is indirect, from a point near k = (0.46, 0, 0.1) to a point near k = (0.49, 0.35, −0.49). The least direct gap lies at a point near k = (0.46, 0.37, −0.23). Here k is in the reciprocal axes of the conventional cell.", "Spin–orbit coupling narrows the gap in r²SCAN+rVV10 little, if at all. In our tests on such compounds of Pb, Bi or Po, that gap was typically 20 to 30% narrower than HSE06's, which may itself be too wide."]}, "run_times": {"relaxation_and_ground_state": ["The learned potential PET-MAD, first guess at the structure, which DFT may not use (10 atoms): 20 s on 4 vCPUs (AMD EPYC).", "r²SCAN+rVV10 single point, 2 runs (10 atoms): 10 s (24 k-points) and 18 s (36 k-points, spin-polarised) on 4 vCPUs (Intel Xeon).", "r²SCAN+rVV10 relaxation, 3 runs (10 atoms): from 11 s (36 k-points, 14 steps) to 17 s (36 k-points, 6 steps) on 16 vCPUs (Intel Xeon), summing to 40 s.", "r²SCAN+rVV10 single point with band energies, 3 runs (10 atoms, 36 k-points): from 6 s (bands at 56 k-points) to 10 s (bands at 64 k-points) on 16 vCPUs (Intel Xeon), summing to 24 s.", "r²SCAN+rVV10+SOC single point with band energies (10 atoms, 24 k-points, bands at 16 k-points): 7 s on 16 vCPUs (Intel Xeon).", "Together these used 22 vCPU-minutes."]}}